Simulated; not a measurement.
{"material": "amorphous SiO₂/largely crystalline HfO₂ with an oxide layer of 50% Ta and 50% Zr, at 10.9×10¹⁴ cations/cm²", "family": "thinner and thicker dipole layers between amorphous silica and largely crystalline hafnia", "design": {"dopant": "Ta", "codopant": "Zr", "share": 50, "cations": 12}, "added_cations_1e14_per_cm2": {"Ta": 5.44, "Zr": 5.44}, "method": "Learned potentials made this structure. NEP89 quenched the two films, and PET-MAD relaxed them, and then, with every mass set to 25 u, melted the middle of the stack at 5000 K, held it at 3200 K for 4.5 ps, cooled it to 1400 K in 9 ps and then to 100 K, and relaxed it. r²SCAN at 500 eV (PAW, Γ point, dipole correction) then relaxed it for up to 12 steps, towards 0.12 eV/Å. Atoms tagged 0 stayed where the potentials put them, and those tagged 2 moved as one body. The undoped stacks' and crystalline oxides' values were calculated beforehand in the DFT code, with the same PAW files. A threshold shift is the vacuum step of a blank, which is the same stack with a layer of HfO₂, less this stack's. The blank's layer has as many cations as this one. What HSE06 adds to the blank is taken from a blank with eight. No cell was tested for whether bonds still join the silica to the hafnia.", "check_against_measurements": "At this dose the method failed its check. With La, Al and Y, mean shifts from the blank were 0.37 V off, where predicting no shift gives 0.29, though the three came out in the measured order. From the stack with no layer, which wasn't the check's zero, they were 0.20 V off. The measured values were interpolated or scaled from other doses, and the other elements and quantities are unchecked at this one. Measured with Ta alone, in other stacks: about +0.1 V from a cap of unknown dose (Sato et al., VLSI Symposium 2008). No measured shift was compared for Zr.", "limits": "There is no silicon channel, gate metal or fixed charge, and the layer was put at the interface by hand. The potentials have no explicit long-range electrostatics. PET-MAD's energies favour large dipoles more than r²SCAN's do, so it probably exaggerates differences between layers. The slab's free faces can set its gap. The melt's height is fixed by an assumed volume for each oxide, which the added thickness mostly repeats.", "note": "This is one small glass. Its step scatters from glass to glass by 0.6 to 1.2 V, depending on the layer, so only the mean of many is a prediction. A state's shares are as the DFT code divides it among the atoms, and another division would give other shares.", "zero_of_the_shifts": "The blank only adds HfO₂ to HfO₂, which should shift nothing, yet its vacuum step lies 0.41 ± 0.05 V from that of the stack with no layer, for an unknown cause. So the zero of these shifts is unsure by about that much, and those from the blank were mostly more negative than the measured ones. This layer's mean shift is negative from the blank and positive from the stack with no layer, so the calculation doesn't show which way it moves a threshold.", "threshold_shift_of_all_cells_V": {"mean": -0.177, "standard_error": 0.065, "cells": 128, "mean_from_the_stack_with_no_layer": 0.232}, "r2SCAN": {"vacuum_step_hafnia_less_silica_eV": -2.501, "slab_gap_eV": 3.922, "highest_filled_state_shares": {"O": 0.96, "Si": 0.02, "Hf": 0.0, "Ta": 0.01, "Zr": 0.02}, "lowest_empty_state_shares": {"O": 0.38, "Si": 0.0, "Hf": 0.07, "Ta": 0.51, "Zr": 0.04}, "threshold_shift_V": 0.179, "largest_force_left_eV_per_angstrom": 0.091, "dopants": {"Ta": {"effective_coordination_number": 4.9, "oxygen_bond_angstrom": 1.919, "share_of_its_oxygens_on_Si": 0.24, "share_of_its_oxygens_on_Hf": 0.2}, "Zr": {"effective_coordination_number": 5.38, "oxygen_bond_angstrom": 2.075, "share_of_its_oxygens_on_Si": 0.36, "share_of_its_oxygens_on_Hf": 0.25}}, "Si_O_Si_bridges": 41, "oxygens_on_one_Si": 14, "O_O_bonds": 0}, "structure_from_the_learned_potentials": {"cell_angstrom": [10.5, 10.5, 31.0], "elements": "O O O O O Si Si O Si Si Si Si O O O O O O Si O O O Si O Si Si O Si Si O O O O O O Si O O O O Si O O O O Si Si Si O O O Si Si Si O O O O O O O Si O O O Si O O Si Si O O Hf Hf O Hf Hf O Hf O O O O O Hf O O O O Hf O O Hf Hf Hf Hf Hf O Hf O O Hf Hf O O O O O O O O Hf O O Hf O Hf O O O O O Hf O O Hf O O O O O Hf O O O O Hf O Hf O O O Hf O O O O O O O O O O O O Ta O O O Zr Ta O O O O Zr Ta O O Zr Zr O Zr Zr O O Ta O O Ta O Ta O", "tags": "111000101010110100111100010011000101110011101011010100111101110001110000212121122211121111122121111122212111222222222221211111122122211121121222111111111111111111111111111111111111111", "positions_angstrom": [[7.507, 0.823, 9.655], [1.469, 7.932, 9.862], [0.474, 4.263, 13.663], [3.056, 2.138, 5.294], [9.836, 2.84, 7.586], [6.588, 8.017, 8.543], [0.775, 5.165, 14.939], [6.633, 6.939, 7.339], [2.473, 9.217, 9.982], [5.746, 5.693, 6.851], [7.79, 3.69, 11.96], [9.728, 3.36, 6.032], [9.091, 9.359, 10.495], [4.885, 4.94, 14.767], [7.892, 8.933, 8.389], [1.202, 2.258, 12.244], [4.562, 0.267, 6.461], [6.863, 2.815, 7.526], [6.32, 6.1, 11.047], [9.377, 3.372, 11.786], [7.01, 2.28, 11.811], [6.589, 7.275, 9.967], [1.737, 2.535, 6.127], [1.404, 1.349, 7.204], [3.181, 6.99, 6.707], [1.881, 6.469, 9.294], [0.522, 5.616, 8.536], [4.098, 9.515, 7.328], [9.327, 9.653, 12.075], [3.497, 3.813, 12.28], [2.936, 9.624, 8.479], [5.341, 8.984, 8.217], [10.031, 4.957, 6.157], [9.94, 0.657, 11.927], [1.696, 6.51, 6.305], [0.727, 1.145, 11.089], [3.648, 8.971, 11.084], [7.404, 1.196, 20.38], [3.284, 7.019, 8.341], [5.412, 4.876, 8.212], [4.412, 10.066, 12.042], [0.437, 1.887, 9.696], [7.339, 4.815, 10.876], [1.871, 3.975, 6.896], [7.597, 4.169, 13.477], [6.883, 3.196, 5.932], [10.345, 2.945, 12.984], [10.259, 3.748, 17.529], [3.531, 8.483, 6.205], [1.638, 10.417, 10.668], [0.426, 2.668, 5.172], [3.474, 5.315, 11.662], [5.512, 3.273, 8.327], [0.095, 1.511, 8.159], [0.006, 8.658, 12.662], [6.463, 6.629, 12.548], [2.302, 5.509, 10.524], [9.105, 4.416, 18.488], [6.562, 4.777, 5.802], [5.38, 0.338, 11.01], [0.646, 10.338, 14.695], [8.51, 10.151, 9.189], [9.449, 0.382, 8.061], [4.343, 6.039, 6.126], [8.344, 2.953, 5.324], [6.366, 1.499, 10.565], [5.529, 2.646, 9.785], [4.819, 5.564, 10.828], [0.892, 5.282, 6.997], [4.426, 1.811, 6.085], [4.299, 2.592, 7.508], [5.72, 2.302, 5.236], [7.352, 1.811, 25.398], [0.098, 3.13, 21.731], [2.099, 0.668, 25.818], [9.443, 6.021, 19.942], [3.851, 1.818, 25.398], [9.611, 2.456, 16.827], [9.259, 0.394, 20.545], [2.096, 5.921, 25.826], [0.348, 3.071, 23.819], [9.099, 8.361, 25.767], [0.835, 7.066, 19.893], [9.33, 7.116, 21.659], [3.95, 2.929, 21.712], [5.603, 0.667, 25.821], [6.232, 2.854, 16.931], [2.075, 3.944, 22.138], [3.495, 1.508, 20.308], [7.322, 2.808, 21.682], [5.549, 8.408, 17.856], [0.346, 5.596, 24.011], [3.846, 7.071, 25.396], [0.563, 8.267, 21.685], [9.099, 9.729, 24.289], [5.597, 5.467, 20.392], [7.37, 8.008, 21.618], [8.908, 10.132, 18.49], [7.018, 4.329, 17.908], [3.539, 1.436, 17.452], [9.096, 5.919, 25.828], [0.348, 1.814, 25.399], [5.6, 9.732, 24.293], [5.592, 9.513, 22.145], [5.598, 5.923, 25.825], [0.339, 9.589, 20.163], [2.19, 9.447, 22.195], [0.822, 0.49, 17.46], [7.351, 0.346, 24.0], [5.598, 3.11, 25.773], [9.1, 3.106, 25.781], [2.098, 9.735, 24.289], [2.095, 8.362, 25.762], [0.348, 8.322, 23.809], [7.349, 7.068, 25.398], [0.348, 0.349, 24.003], [9.098, 4.478, 24.306], [7.358, 3.069, 23.82], [5.595, 8.364, 25.768], [9.123, 1.775, 22.052], [3.849, 8.323, 23.809], [7.455, 6.408, 20.25], [2.155, 5.526, 20.634], [2.196, 6.866, 22.065], [4.136, 9.286, 19.992], [5.478, 0.277, 20.455], [1.217, 3.324, 18.119], [7.353, 8.318, 23.811], [3.848, 5.596, 24.012], [7.008, 9.154, 19.955], [3.852, 0.349, 24.005], [5.599, 4.484, 24.303], [2.1, 3.109, 25.773], [0.392, 4.612, 20.35], [8.951, 4.271, 22.06], [5.54, 1.71, 21.929], [0.347, 7.07, 25.395], [0.419, 1.73, 20.257], [3.863, 8.24, 21.696], [9.097, 0.663, 25.819], [9.045, 9.547, 22.07], [7.351, 5.595, 24.012], [2.096, 4.482, 24.302], [3.85, 3.071, 23.816], [9.773, 2.064, 14.211], [3.374, 0.675, 12.642], [7.635, 5.418, 16.299], [3.5, 6.839, 16.81], [3.79, 4.322, 20.273], [9.389, 7.239, 18.285], [2.315, 5.168, 15.226], [5.544, 6.997, 21.788], [5.432, 7.428, 14.961], [0.088, 6.6, 14.603], [2.285, 8.896, 18.104], [3.766, 6.446, 14.828], [5.616, 5.539, 18.385], [7.828, 8.595, 16.505], [1.815, 2.316, 15.196], [6.711, 5.695, 14.334], [3.828, 7.872, 18.294], [5.892, 0.542, 18.385], [6.299, 10.413, 16.021], [0.051, 8.43, 16.24], [5.606, 4.228, 22.155], [9.017, 6.923, 16.197], [0.339, 1.398, 15.688], [2.529, 8.139, 14.532], [4.607, 1.907, 14.845], [6.755, 8.959, 14.446], [0.26, 8.894, 18.245], [6.844, 3.815, 19.942], [2.0, 1.576, 18.756], [3.146, 2.374, 13.541], [8.065, 7.287, 14.475], [10.449, 4.919, 16.36], [7.089, 9.579, 17.955], [5.253, 9.469, 13.256], [3.338, 6.328, 12.922], [0.77, 8.476, 14.4], [8.096, 9.674, 13.098], [5.174, 1.408, 16.533], [3.705, 6.789, 19.906]]}, "structure_after_r2SCAN": {"cell_angstrom": [10.5, 10.5, 31.0], "elements": "O O O O O Si Si O Si Si Si Si O O O O O O Si O O O Si O Si Si O Si Si O O O O O O Si O O O O Si O O O O Si Si Si O O O Si Si Si O O O O O O O Si O O O Si O O Si Si O O Hf Hf O Hf Hf O Hf O O O O O Hf O O O O Hf O O Hf Hf Hf Hf Hf O Hf O O Hf Hf O O O O O O O O Hf O O Hf O Hf O O O O O Hf O O Hf O O O O O Hf O O O O Hf O Hf O O O Hf O O O O O O O O O O O O Ta O O O Zr Ta O O O O Zr Ta O O Zr Zr O Zr Zr O O Ta O O Ta O Ta O", "tags": "111000101010110100111100010011000101110011101011010100111101110001110000212121122211121111122121111122212111222222222221211111122122211121121222111111111111111111111111111111111111111", "positions_angstrom": [[7.502, 0.834, 9.645], [1.484, 7.951, 9.878], [0.597, 4.423, 13.61], [3.056, 2.138, 5.294], [9.836, 2.84, 7.586], [6.588, 8.017, 8.543], [0.853, 5.362, 14.878], [6.633, 6.939, 7.339], [2.478, 9.246, 9.987], [5.746, 5.693, 6.851], [7.847, 3.765, 11.947], [9.728, 3.36, 6.032], [9.121, 9.417, 10.488], [4.955, 5.094, 14.746], [7.892, 8.933, 8.389], [1.251, 2.359, 12.203], [4.562, 0.267, 6.461], [6.863, 2.815, 7.526], [6.342, 6.133, 11.03], [9.446, 3.524, 11.759], [7.106, 2.336, 11.791], [6.615, 7.317, 9.978], [1.737, 2.535, 6.127], [1.404, 1.349, 7.204], [3.181, 6.99, 6.707], [1.88, 6.487, 9.285], [0.522, 5.616, 8.536], [4.098, 9.515, 7.328], [9.371, 9.77, 12.046], [3.548, 3.882, 12.266], [2.936, 9.624, 8.479], [5.341, 8.984, 8.217], [10.031, 4.957, 6.157], [9.96, 0.778, 11.899], [1.696, 6.51, 6.305], [0.765, 1.222, 11.067], [3.664, 9.028, 11.086], [7.477, 1.526, 20.287], [3.284, 7.019, 8.341], [5.412, 4.876, 8.212], [4.419, 10.13, 12.038], [0.461, 1.941, 9.674], [7.364, 4.863, 10.856], [1.871, 3.975, 6.896], [7.647, 4.263, 13.462], [6.883, 3.196, 5.932], [10.433, 3.109, 12.939], [10.304, 3.98, 17.466], [3.531, 8.483, 6.205], [1.646, 10.465, 10.657], [0.426, 2.668, 5.172], [3.503, 5.378, 11.634], [5.512, 3.273, 8.327], [0.095, 1.511, 8.159], [0.077, 8.825, 12.644], [6.478, 6.678, 12.526], [2.312, 5.54, 10.524], [9.166, 4.666, 18.434], [6.562, 4.777, 5.802], [5.387, 0.43, 11.033], [0.717, 10.521, 14.686], [8.503, 10.161, 9.176], [9.449, 0.382, 8.061], [4.343, 6.039, 6.126], [8.344, 2.953, 5.324], [6.405, 1.553, 10.57], [5.55, 2.691, 9.802], [4.842, 5.609, 10.795], [0.892, 5.282, 6.997], [4.426, 1.811, 6.085], [4.299, 2.592, 7.508], [5.72, 2.302, 5.236], [7.4, 2.134, 25.318], [0.156, 3.441, 21.648], [2.148, 0.99, 25.738], [9.485, 6.318, 19.863], [3.9, 2.141, 25.318], [9.668, 2.665, 16.8], [9.323, 0.7, 20.456], [2.145, 6.244, 25.746], [0.397, 3.394, 23.739], [9.148, 8.684, 25.687], [0.89, 7.381, 19.798], [9.393, 7.441, 21.568], [4.007, 3.238, 21.633], [5.652, 0.99, 25.741], [6.264, 3.151, 16.859], [2.133, 4.265, 22.063], [3.571, 1.812, 20.24], [7.384, 3.115, 21.606], [5.683, 8.651, 17.796], [0.395, 5.919, 23.931], [3.895, 7.394, 25.316], [0.622, 8.572, 21.605], [9.148, 10.052, 24.209], [5.656, 5.786, 20.335], [7.433, 8.329, 21.54], [8.998, 10.389, 18.393], [7.058, 4.61, 17.856], [3.627, 1.678, 17.403], [9.145, 6.242, 25.748], [0.397, 2.137, 25.319], [5.649, 10.055, 24.213], [5.645, 9.842, 22.069], [5.647, 6.246, 25.745], [0.405, 9.895, 20.093], [2.245, 9.765, 22.114], [0.915, 0.724, 17.446], [7.4, 0.669, 23.92], [5.647, 3.432, 25.693], [9.148, 3.429, 25.701], [2.147, 10.058, 24.209], [2.144, 8.685, 25.681], [0.397, 8.645, 23.728], [7.398, 7.391, 25.318], [0.397, 0.672, 23.923], [9.147, 4.801, 24.226], [7.407, 3.392, 23.74], [5.644, 8.686, 25.687], [9.181, 2.088, 21.965], [3.898, 8.646, 23.729], [7.506, 6.72, 20.197], [2.21, 5.835, 20.555], [2.248, 7.178, 21.984], [4.24, 9.582, 19.903], [5.558, 0.592, 20.367], [1.275, 3.597, 18.059], [7.402, 8.641, 23.731], [3.896, 5.918, 23.932], [7.112, 9.476, 19.893], [3.901, 0.672, 23.925], [5.648, 4.806, 24.223], [2.149, 3.431, 25.693], [0.445, 4.933, 20.29], [9.004, 4.587, 21.986], [5.608, 2.03, 21.843], [0.396, 7.393, 25.315], [0.49, 2.033, 20.194], [3.927, 8.564, 21.609], [9.146, 0.985, 25.739], [9.098, 9.873, 22.0], [7.399, 5.918, 23.932], [2.145, 4.804, 24.222], [3.899, 3.394, 23.736], [9.846, 2.258, 14.179], [3.361, 0.71, 12.657], [7.721, 5.659, 16.27], [3.6, 7.079, 16.747], [3.845, 4.626, 20.2], [9.425, 7.505, 18.215], [2.375, 5.39, 15.248], [5.598, 7.322, 21.72], [5.528, 7.571, 14.934], [0.182, 6.798, 14.514], [2.4, 9.134, 18.042], [3.85, 6.607, 14.768], [5.671, 5.845, 18.327], [7.964, 8.875, 16.389], [1.879, 2.493, 15.181], [6.793, 5.821, 14.309], [3.948, 8.113, 18.212], [5.998, 0.82, 18.305], [6.395, 10.656, 15.97], [0.197, 8.59, 16.202], [5.654, 4.546, 22.084], [9.109, 7.16, 16.114], [0.393, 1.589, 15.657], [2.665, 8.338, 14.429], [4.68, 2.059, 14.773], [6.815, 9.128, 14.417], [0.374, 9.127, 18.196], [6.905, 4.133, 19.884], [2.079, 1.853, 18.694], [3.183, 2.442, 13.504], [8.131, 7.446, 14.409], [10.477, 5.12, 16.269], [7.19, 9.852, 17.849], [5.287, 9.557, 13.242], [3.384, 6.409, 12.884], [0.901, 8.662, 14.346], [8.133, 9.806, 13.058], [5.257, 1.659, 16.483], [3.771, 7.09, 19.85]]}, "run_times": ["melt and quench of 2 cells with the learned potential PET-MAD, 64 runs (183 atoms): 2,191 to 5,471 s each on 4 vCPUs (AMD EPYC, Intel Xeon).", "r²SCAN relaxation, 128 runs (183 atoms): 156 to 1,100 s each on 16 vCPUs (AMD EPYC, Intel Xeon).", "HSE06 single point, 4 runs (183 atoms): 549 to 808 s each on 16 vCPUs (AMD EPYC)."]}